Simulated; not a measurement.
{"formula": "Zr(HPO4)2·H2O", "space_group": "P2_1/c", "property": "point defect", "of": {"defect": "H vacancy", "site": ["H", "4e", 0.3114, 0.7207, 0.831]}, "method": {"name": "HSE06 supercell at one k-point, with the atoms held where r²SCAN+rVV10 left them after a search in PBEsol, and corrected for its size", "program": "VASP 6.6.1, with our DFT code for the band gap and the permittivities, and pydefect 0.10.1 for the correction", "known_error": "This sort of defect wasn't checked systematically, but donors' levels deeper than 0.1 eV were 0.3 eV from measured ones on average, and anion vacancies' 0.5 eV; it binds localised holes less deeply than our study in r²SCAN, by up to 2 eV in the widest gaps."}, "notes": ["Only the nearest neighbours are listed, so longer bonds may be left out.", "The remaining notes are on the crystal's structure and ground state.", "The gap in r²SCAN+rVV10 is typically 20 to 30% too narrow, by our tests."], "caution": "Some of these results are doubtful; see the notes after them.", "values": {"host_band_gap_eV": 6.83, "stable_charges": [1, -1], "further_charges_may_be_stable": true, "transition_levels": [{"charges": "+1/-1", "above_valence_band_eV": 1.61, "below_conduction_band_eV": 5.22}]}, "structure": {"cell": {"a": 8.9, "b": 5.168, "c": 16.02, "beta": 111.43}, "sites": [["Zr", "4e", 0.24, 0.2455, 0.487], ["H", "4e", 0.1635, 0.0747, 0.2412], ["H", "4e", 0.2012, 0.6153, 0.2521], ["H", "4e", 0.3114, 0.7207, 0.831], ["H", "4e", 0.4251, 0.7374, 0.7307], ["P", "4e", -0.0044, 0.7452, 0.3827], ["P", "4e", 0.4718, 0.7393, 0.6067], ["O", "4e", 0.0504, 0.0251, 0.4017], ["O", "4e", 0.1025, 0.238, 0.2211], ["O", "4e", 0.1149, 0.1637, 0.0686], ["O", "4e", 0.1405, 0.5631, 0.406], ["O", "4e", 0.2642, 0.7258, 0.766], ["O", "4e", 0.3274, 0.5835, 0.0625], ["O", "4e", 0.3785, 0.1633, 0.4091], ["O", "4e", 0.4324, 0.038, 0.0723], ["O", "4e", 0.482, 0.2466, 0.7896]], "relaxed_in": "r²SCAN+rVV10", "starting_structure": "a calculated one from the Materials Project"}, "ground_state": {"method": "r²SCAN+rVV10", "program": "our DFT code", "energy_above_hull_meV_per_atom": 0, "magnetic_order": "none"}, "notes_on_the_results": {"notes": ["The perfect crystal gains by a distortion that a defect or a carrier set off in another calculation, so it is probably unstable at 0 K, and these numbers are for the undistorted form.", "Charges from +1 to −1 were calculated, in a supercell of 128 atoms whose images lie 10.3 Å apart. There, at one mean-value k-point, away from Γ, VASP relaxed about twelve defect structures with PBEsol, and then, with r²SCAN+rVV10, the best at each charge that the defect held. A relaxation stops, often at its first step in the second functional, once it is predicted to gain under 4 meV more in the first or 8 meV in the second, and that gain is counted. One that runs out of steps may have up to 50 meV left. The size correction (after Kumagai and Oba) uses a static permittivity of 5.5 to 8.4 by axis. Of three sites it is on the one that is lowest at a charge of −1, by 0.07 and 0.20 eV in PBEsol. Its other charges were started only there, and on another site its levels may differ. Of the four sites that H has, only three were calculated.", "VASP then ran HSE06 on three of the defect's structures and on the perfect cell, with the atoms held. Those are the states that were stable in r²SCAN or might become so, and the hybrid hasn't tested any other charge. The valence-band top is the perfect cell's highest level, moved by r²SCAN's step from its k-point to the true top, and the gap of 6.8 eV is HSE06's by our DFT code.", "As the Fermi level rises through the gap, the defect's charge goes from +1 to −1. (+1/−1) lies 1.61 eV above the valence-band top and 5.22 eV below the conduction-band bottom. It takes more than one electron at once, but there the charge 0 lies 0.07 eV higher, so near that a negative U isn't shown.", "Counting from the valence-band top, the study from r²SCAN+rVV10's energies, in the same gap, has (+1/0) unsettled at 0.40 eV; (0/−1) at 2.66 eV. That study's energy at a charge of 0 isn't plain r²SCAN's, whose self-interaction tends to spread a carrier. The trapped hole's energy is taken from its orbital, as calculated in the same structure without that carrier.", "At a charge of −1, its nearest O (at first 0.97 Å away) moves about 0.3 Å outwards. At a charge of +1, one H atom nearby moves 1.9 Å away from the site, and then has 1 O at 0.98 Å, while one other H atom moves 1.2 Å away from the site, and two O have formed a bond of 1.47 Å.", "At a charge of +1, HSE06 leaves a force of 1.0 eV/Å, net of any in the perfect cell, on an atom, so that state might gain up to some tenths of an eV by relaxing. With self-interaction taken out, the study in r²SCAN traps a hole 2.66 eV from the valence-band top, at a charge of 0. Methods can differ by half an eV or more on such a carrier, even on one structure.", "HSE06 often makes so wide a gap too narrow, by a few tenths of an eV or, in the widest, by over 2 eV, so levels may lie further from one edge or both than is given, and one just inside the true gap may be missed.", "At positive charges the search also started with the atom that has lost its H bonded to a neighbouring one. The sites were compared without such starts, which only the reported one had. Where that left a charge with several likely forms, r²SCAN+rVV10 relaxed each, and chose among them. A lower form that none of the starts leads to isn't ruled out.", "The remaining notes are on the crystal's structure and ground state.", "Learned potentials relaxed some other structures of this formula and put them higher, and DFT didn't calculate them, so one may still be lower."]}, "run_times": {"this_property": ["Our DFT code, r²SCAN single point, 2 runs (64 atoms): 8 s (18 k-points) and 14 s (60 k-points) on 16 vCPUs (AMD EPYC).", "Our DFT code, r²SCAN single point with band energies, 3 runs (64 atoms): from 18 s (32 k-points, bands at 4 k-points) to 28 s (18 k-points, bands at 43 k-points) on 16 vCPUs, summing to 67 s.", "Our DFT code, HSE06 single point with band energies (64 atoms, 8 k-points, bands at 1 k-point): 7.8 min on 16 vCPUs (Intel Xeon).", "Our DFT code, r²SCAN DFPT Γ-point phonons, permittivity and Born charges with their ground state (64 atoms, 18 k-points, further k-points of its own for the field's response): 2.4 min on 16 vCPUs (AMD EPYC).", "pydefect, finite-size charge corrections, 18 runs: 2 to 5 s each on 4 vCPUs, summing to 54 s.", "Its runs, timed or not, include those on the perfect crystal, and the semilocal search for the defect's structures."]}}